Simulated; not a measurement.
{"formula": "BaWN3", "space_group": "P2_1/c", "property": "relaxed structure and formation energy", "method": {"name": "r²SCAN", "program": "our DFT code", "known_error": "On compounds other than oxides and halides in our tests, it missed measured formation enthalpies by 0.06 eV per atom and volumes by 1.6% on average. Its competing phases and elements may have used any of our builds. Put on one zero, their energies agreed within 0.13 meV per atom in nine of ten, but about one magnetic run in fifty ended in another state."}, "notes": ["A learned potential took the relaxation's first steps, and DFT finished it. No distortion of lower symmetry was looked for, except any that an order of spins or orbitals brings, so the crystal may be unstable against one.", "The values with spin–orbit coupling rest on a further run, with no atom moved. All the others leave it out. In our tests on six compounds, our DFT code and VASP differed by 0.01 eV per atom on average in the coupling's effect on the formation energy.", "The hull is built from a list of measured and predicted phases of these elements, in the same method. Most of those were relaxed by a learned potential and then loosely by DFT, which in a few left the potential's cell as it was.", "In our tests the cohesive energies of 22 transition metals missed by 0.4 eV per atom on average, and a compound carries its elements' errors in proportion.", "A label such as N1 counts that element's sites, in the structure's order.", "The formation energy is relative to bcc Ba, bcc W and N₂ molecules.", "The relaxed crystal is itself among the listed phases, one from the Materials Project.", "The gap in r²SCAN is typically 20 to 30% too narrow, by our tests."], "values": {"formation_energy_eV_per_atom": -0.793, "energy_above_hull_meV_per_atom": 37, "cohesive_energy_eV_per_atom": 5.67, "band_gap_eV": 1.74, "gap_is_direct": false, "least_direct_gap_eV": 1.81, "density_g_per_cm3": 7.19, "volume_Å3_per_atom": 16.78, "magnetic_order": "none", "formation_energy_with_spin_orbit_eV_per_atom": -0.781, "band_gap_with_spin_orbit_eV": 1.65, "least_direct_gap_with_spin_orbit_eV": 1.67, "dimensions_of_bonding": 3, "is_polar": false, "nearest_neighbours_Å": {"N–N": 1.35, "W–N": 1.77, "Ba–N": 2.83}, "neighbours": {"Ba": "8 N at 2.83 to 3.07 Å [1 more N at 3.36 Å]", "W": "4 N at 1.77 to 1.94 Å, 1 Ba at 3.46 Å and 2 W at 3.46 Å [WN₄, with angles of 103 to 119°]", "N1": "1 N at 1.35 Å, 1 W at 1.88 Å (N–N–W 134°) and 2 Ba at 2.89 and 3.07 Å", "N2": "1 W at 1.77 Å and 4 Ba at 2.83 to 3.02 Å", "N3": "2 W at 1.92 and 1.94 Å (128° apart) and 2 Ba at 2.89 and 2.98 Å"}, "shortest_distances_of_other_pairs_Å": {"Ba–Ba": 3.76}, "lowest_mixture_of_other_formulas": [{"formula": "Ba2W2N5", "space_group": "C2/m", "share_of_atoms": 0.9, "formation_energy_eV_per_atom": -0.921, "structure_is_from": "Alexandria"}, {"formula": "N2", "space_group": "Pa-3", "share_of_atoms": 0.1, "formation_energy_eV_per_atom": -0.016, "structure_is_from": "the Materials Project"}], "energy_above_that_mixture_meV_per_atom": 37}, "structure": {"cell": {"a": 7.603, "b": 5.733, "c": 10.22, "beta": 131.14}, "sites": [["Ba", "4e", 0.21, 0.2392, 0.3698], ["W", "4e", 0.3417, 0.7374, 0.638], ["N", "4e", 0.0825, 0.565, 0.5706], ["N", "4e", 0.2949, 0.7434, 0.9441], ["N", "4e", 0.375, 0.0596, 0.7081]], "relaxed_in": "r²SCAN", "before_relaxation": {"source": "a calculated one from the Materials Project", "space_group": "P2_1/c", "cell": {"a": 7.645, "b": 5.757, "c": 10.278, "beta": 131.24}, "sites": [["Ba", "4e", 0.2105, 0.238, 0.3697], ["W", "4e", 0.3416, 0.7361, 0.6379], ["N", "4e", 0.0823, 0.5648, 0.5706], ["N", "4e", 0.2938, 0.7471, 0.9437], ["N", "4e", 0.3757, 0.0584, 0.7073]]}}, "notes_on_the_results": {"notes": ["Through its 8 N, Ba shares faces with 2 Ba, edges with 2 Ba and 2 W, and corners with 6 Ba and 6 W. Through its 4 N, W shares edges with 2 Ba, and corners with 6 Ba and 2 W (W–N–W 128°).", "Only estimates put some other structures of this formula higher, so one may still be lower. They rest on stored DFT results in VASP's r²SCAN, shifted by a fit to the scale of our DFT code's r²SCAN. Only the shift depends on structures that a learned potential relaxed. The nearest are in space groups P1 and C2/m, and are estimated to lie about 10 and 10 meV per atom higher.", "No moments survive from a start with parallel spins.", "The band gap is indirect, from a point near k = (0, 0.22, 0) to a point near k = (0.34, 0.26, −0.64). The least direct gap lies at Γ. Here k is in the reciprocal axes of the conventional cell."]}, "run_times": {"relaxation_and_ground_state": ["Our DFT code, r²SCAN single point, 2 runs (20 atoms): 10 s (32 k-points, spin-polarised) and 15 s (120 k-points) on 4 vCPUs (AMD EPYC 9R45).", "Our DFT code, r²SCAN relaxation (20 atoms, 32 k-points, 9 steps): 19 s on 4 vCPUs (Intel Xeon 6975P-C).", "Our DFT code, r²SCAN single point with band energies, 3 runs (20 atoms, 32 k-points): from 8 s (bands at 27 k-points) to 15 s (bands at 77 k-points) on 16 vCPUs (AMD EPYC), summing to 34 s.", "Our DFT code, r²SCAN single point (20 atoms, 16 k-points): 8 s on 4 vCPUs (AMD EPYC).", "Our DFT code, r²SCAN+SOC single point with band energies (20 atoms, 16 k-points, bands at 12 k-points): 15 s on 16 vCPUs (AMD EPYC).", "Together these used 17 vCPU-minutes."]}}